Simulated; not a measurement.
{"formula": "CsVMo2O8", "space_group": "P-3m1", "property": "magnetic ground state among collinear orders", "method": {"name": "r²SCAN+U (U = 1 eV on V and 2.7 eV on Mo)", "program": "dft", "known_error": "On oxides and halides with a U in our tests, it told rightly whether a magnet has a net moment or is an antiferromagnet in 158 of 184, missed measured ordered moments by 0.3 μB on average, and gave an order to 10 of 11 that really have none. Its competing phases and elements may have used any of our builds. Put on one zero, their energies agreed within 0.13 meV per atom in nine of ten, but about one magnetic run in fifty ended in another state."}, "notes": ["The moments are spins alone, and a site's is that within a sphere whose radius is about 0.4 of its atom's shortest bond.", "In our tests on oxides, the gap in r²SCAN with a U missed measured ones by 0.5 eV on average, and was about as often too wide as too narrow.", "The nearest spins form triangles, whose three spins can't all be opposed. So a non-collinear order, which this search leaves out, may be lower."], "caution": "Some of these results are doubtful; see the notes after them.", "values": {"magnetic_order": "antiferromagnetic", "kind_of_order_is_decided_in_this_method": true, "net_moment_μB_per_formula_unit": 0.0, "site_moments_μB": {"V": [1.47, -1.47]}, "list_of_orders": [{"order": "spins opposed in none of the V–V pairs at 5.72 Å and all at 8.04 Å", "energy_meV_per_magnetic_atom": 0.0}, {"order": "parallel spins", "energy_meV_per_magnetic_atom": 0}, {"order": "the ground state's order (spins opposed in 2/3 of the V–V pairs at 5.72 Å and all at 8.04 Å)", "energy_meV_per_magnetic_atom": 16.2}, {"order": "spins opposed in 2/3 of the V–V pairs at 5.72 Å and none at 8.04 Å", "energy_meV_per_magnetic_atom": 16.2}]}, "structure": {"cell": {"a": 5.716, "c": 8.041}, "sites": [["Cs", "1a", 0, 0, 0], ["V", "1b", 0, 0, 0.5], ["Mo", "2d", "1/3", "2/3", 0.2863], ["O", "2d", "1/3", "2/3", 0.072], ["O", "6i", 0.1625, 0.8375, 0.3554]], "relaxed_in": "r²SCAN+U (U = 1 eV on V and 2.7 eV on Mo)", "starting_structure": "a measured one from the Crystallography Open Database"}, "ground_state": {"method": "r²SCAN+U", "program": "dft", "energy_above_hull_meV_per_atom": 5}, "notes_on_the_results": {"notes": ["By their coarse meshes of k-points, the list's energies can be several meV off.", "Spins are opposed in 2/3 of the V–V pairs at 5.72 Å and in all at 8.04 Å. The spins form alternating (011) layers, 4.2 Å apart.", "This is the lowest state found from six collinear starts. The list's distances and energies, per V, are from rougher runs with fewer k-points, on the structure relaxed from parallel spins. With the two compared states relaxed and with the full k-points, this state lies 2.4 meV per V below parallel spins. The order that is lowest in the list ends 2.3 meV per V above this one. The list leaves out further states, from +18.5 up.", "The electrons with a U may settle in several states, and this is the lowest that a search found in this cell. A run that starts from free atoms' orbitals, with high parallel spins, ends instead in a metal. That lies 22 meV per atom above the lowest state that a search of the orbitals finds, with both on a starting guess that a learned potential had relaxed and DFT hadn't."]}}